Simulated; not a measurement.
{"formula": "KSi2P3", "space_group": "C2/c", "property": "point defect", "of": {"defect": "Si vacancy", "site": ["Si", "4e", 0, 0.0605, 0.25]}, "method": {"name": "r²SCAN supercell at one k-point, searched from several starting structures in PBEsol, corrected for its size, and set against HSE06's band edges", "program": "VASP 6.6.1, with our DFT code for the band edges and the permittivity, and pydefect 0.10.1 for the correction", "known_error": "This sort of defect wasn't checked systematically, but donors' levels deeper than 0.1 eV were 0.4 eV from measured ones on average, and anion vacancies' 0.6 eV; formation energies were 0.5 eV off for Schottky and Frenkel pairs, nearly all in halides, and a like calculation of neutral oxygen vacancies was 0.8 eV off."}, "notes": ["The remaining notes are on the crystal's structure and ground state.", "The gap in r²SCAN is typically 20 to 30% too narrow, by our tests."], "caution": "Some of these results are doubtful; see the notes after them.", "values": {"host_band_gap_eV": 1.68, "stable_charges": [2, 0, -2], "further_charges_may_be_stable": true, "transition_levels": [{"charges": "+2/0", "above_valence_band_eV": 0.34, "below_conduction_band_eV": 1.34}, {"charges": "0/-2", "above_valence_band_eV": 1.64, "below_conduction_band_eV": 0.04}], "formation_energy_with_fermi_level_at_valence_band_top_eV": {"+2": 0.98, "0": 1.66, "-1": 3.54, "-2": 4.94}, "formation_energy_with_fermi_level_in_mid_gap_eV": 1.66, "growth_for_these_energies": {"favours_the_defect": "most", "chemical_potentials_from_elements_at_0_K_eV": {"Si": -0.45}, "in_equilibrium_with": ["solid K₃P₇ (structure by analogy)", "solid K₃P₁₁ from the Materials Project"]}, "opposite_growth": {"chemical_potentials_from_elements_at_0_K_eV": {"Si": 0.0}, "in_equilibrium_with": ["elemental Si"], "adds_to_formation_energy_eV": 0.45}}, "structure": {"cell": {"a": 10.17, "b": 10.169, "c": 21.15, "beta": 96.91}, "sites": [["K", "8f", 0.0791, 0.1877, 0.0678], ["K", "8f", 0.1703, 0.4371, 0.432], ["Si", "4e", 0, 0.0605, 0.25], ["Si", "4e", 0, 0.5643, 0.25], ["Si", "8f", 0.0311, 0.1876, 0.874], ["Si", "8f", 0.2191, 0.4376, 0.6265], ["Si", "8f", 0.2481, 0.1876, 0.75], ["P", "8f", 0.0786, 0.3129, 0.5637], ["P", "8f", 0.1019, 0.4306, 0.185], ["P", "8f", 0.1155, 0.0554, 0.6838], ["P", "8f", 0.1345, 0.1942, 0.3151], ["P", "8f", 0.1487, 0.3197, 0.8162], ["P", "8f", 0.1719, 0.0624, 0.9364]], "relaxed_in": "r²SCAN", "starting_structure": "a measured one from the Crystallography Open Database"}, "ground_state": {"method": "r²SCAN", "program": "our DFT code", "energy_above_hull_meV_per_atom": 0, "magnetic_order": "none"}, "notes_on_the_results": {"notes": ["Charges from +2 to −4 were calculated, in a supercell of 96 atoms whose images lie 10.2 Å apart. There, at one mean-value k-point, away from Γ, VASP relaxed 40 defect structures with PBEsol, and then, with r²SCAN, the best at each charge that the defect held. A relaxation stops, often at its first step in the second functional, once it is predicted to gain under 4 meV more in the first or 8 meV in the second, and that gain is counted. One that runs out of steps may have up to 50 meV left. The size correction (after Kumagai and Oba) uses a static permittivity of 8.9 to 11.3 by axis. Of three sites it is on the one that is lowest at a charge of −4, by 0.03 and 1.11 eV in PBEsol. Its other charges were started only there, and on another site its levels may differ. Of the five sites that Si has, only three were calculated.", "Aligned by the mean electrostatic potential, HSE06's valence-band top lies 0.31 eV below r²SCAN's, and its conduction-band bottom 0.13 eV above r²SCAN's, whose gap is 1.24 eV with the supercell's settings. Unless it is said below, a deep level stays put while those edges move, so its depth changes by that edge's shift.", "The level (+2/0) takes more than one electron at once, but there the charge +1 lies 0.06 eV higher, so near that a negative U isn't shown. The level (0/−2) takes more than one electron at once (negative U), and there the charge −1 lies 0.24 eV higher.", "At a charge of −2, its 4 nearest P (at first 2.27 Å away) move by up to 0.1 Å outwards and 0.7 Å inwards, and two P have formed a bond of 2.24 Å. At a charge of 0, one P atom nearby moves 2.3 Å, into the empty site, and then has 3 P at 2.19 to 2.23 Å. At a charge of +2, one P atom nearby moves 2.2 Å, into the empty site, and then has 3 P at 2.22 Å.", "At a charge of +2 the defect can capture an electron from the conduction-band bottom, which frees 1.28 eV. Its luminescence isn't settled, since its level (+2/+1) turns on whether one of its orbitals moves with a band edge, which is in doubt, so these numbers are only for information. The atoms then move, by 6.0 amu^½ Å in mass-weighted distance, and give 0.31 eV to phonons, so the emission peaks at 0.97 eV. Of that relaxation, 0.05 eV is the correction for the cell's size, mostly for the ions' polarisation beyond it. The motion and its forces are only those within the cell. By the forces that set off that motion, the phonons' mean energy is 33 meV, and so the Huang–Rhys factor is 9.3. That makes the band 0.24 eV wide at half its height in the cold, and 0.32 eV at 300 K. The two states' parabolas cross 0.76 eV up, which is the classical barrier to capture without light. Any error in HSE06's gap passes into these energies. This capture is at the level (+2/+1), 0.40 eV above the valence-band top and 1.28 eV below the conduction-band bottom. That isn't among the levels above, since the state at a charge of +1 misses being stable by 0.06 eV where it comes nearest. In that state, with one unpaired electron and 52% of the atoms' spin on six P, one P atom nearby moves 2.3 Å, into the empty site, and then has 3 P at 2.19 to 2.23 Å.", "At a charge of −2 or above, the vacancy's holes can bond the anions around it in many ways. So further starting structures brought those anions together, or moved one towards the empty site. The most promising new structures, if any, were also relaxed in r²SCAN, and count where it finds them clearly lower. A still lower one isn't ruled out. That near the conduction-band bottom, and at so high a charge, (0/−2) may not lie in the gap at all, given the error of the correction for the cell's size. Not every starting structure settled in the search for a distortion that traps a hole at a charge of −2, so a lower state at a charge of −1 may have been missed.", "These further numbers aren't settled. At a charge of −1 the search for a trapped hole found one that is bound by 1.36 eV, but its level reached the gap's other edge, where this method can't follow it. The distortion that traps the hole costs 0.10 eV, so that its light would peak at 0.22 eV.", "These numbers aren't settled, and are only for information. With the Fermi level at the valence-band top, the formation energy came out at 1.38 eV at a charge of +1.", "The level (0/−2) lies inside r²SCAN's own conduction band, and would leave the gap if it moved with that edge to HSE06's. At a charge of 0 and +2 it has in effect become P on Si's site beside a vacancy of P. No barrier to that change was calculated, so a plain vacancy may persist, with other levels. Only the nearest neighbours are listed, so longer bonds may be left out."]}, "run_times": {"this_property": ["Our DFT code, r²SCAN single point (48 atoms, 15 k-points): 9 s on 16 vCPUs (AMD EPYC).", "Our DFT code, HSE06 single point with band energies (48 atoms, 9 k-points, bands at 1 k-point): 3.2 min on 32 vCPUs (Intel Xeon).", "Our DFT code, r²SCAN single point with band energies (48 atoms, 18 k-points, bands at 4 k-points): 28 s on 4 vCPUs (Intel Xeon 6975P-C).", "Our DFT code, r²SCAN DFPT Γ-point phonons, permittivity and Born charges with their ground state (48 atoms, 24 k-points, further k-points of its own for the field's response): 5.1 min on 16 vCPUs (AMD EPYC).", "pydefect, finite-size charge corrections, 42 runs: 2 to 4 s each on 4 vCPUs, summing to 2.0 min.", "Its runs, timed or not, include those on the perfect crystal, and any on an element, but not those behind its hull of competing phases."]}}